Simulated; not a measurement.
{"material": "amorphous SiO₂/largely crystalline HfO₂ with an oxide layer of 50% Gd and 50% La", "family": "dipole layers between amorphous silica and largely crystalline hafnia", "design": {"dopant": "La", "codopant": "Gd", "share": 50}, "added_cations_1e14_per_cm2": {"Gd": 3.63, "La": 3.63}, "method": "Learned potentials made this structure. NEP89 quenched the two films, and PET-MAD relaxed them, and then, with every mass set to 25 u, melted the middle of the stack at 5000 K, held it at 3200 K for 4.5 ps, cooled it to 1400 K in 9 ps and then to 100 K, and relaxed it. r²SCAN in VASP at 420 eV (PAW, Γ point, dipole correction) then relaxed it for up to 12 steps, towards 0.12 eV/Å. Atoms tagged 0 stayed where the potentials put them, and those tagged 2 moved as one body. A threshold shift is the vacuum step of a blank, which is the same stack with a layer of HfO₂, less this stack's. The learned potential is poor for open 4f shells, so it melted Y in place of Gd, and only the DFT relaxation tells the two apart. There Gd is trivalent, with its 4f electrons held in the core, so their levels are left out of the gap. Our DFT code has no PAW file of Eu, Gd or Yb with 4f in the core, so VASP calculated these cells. The undoped ones are our DFT code's.", "check_against_measurements": "This method missed its check: for six elements, differences between mean shifts were 0.32 V off, where 0.25 was allowed and predicting no change gives 0.44. That supports a large change's direction, and not its size. The other quantities are unchecked. Measured with Gd alone, in other stacks: about −0.35 V from a cap of unknown dose, though +0.11 V without the gate's silicon overlayer (Caraveo-Frescas et al., Applied Physics Letters, 2012).", "limits": "There is no silicon channel, gate metal or fixed charge, and the layer was put at the interface by hand. The potentials have no explicit long-range electrostatics. PET-MAD's energies favour large dipoles more than r²SCAN's do, so it probably exaggerates differences between layers. The slab's free faces can set its gap. The melt's height is fixed by an assumed volume for each oxide, which the added thickness mostly repeats.", "note": "This is one small glass. Its step scatters from glass to glass by 0.6 to 1.2 V, depending on the layer, so only the mean of many is a prediction. A state's shares are of its weight inside VASP's PAW spheres, and another division would give other shares.", "zero_of_the_shifts": "The blank only adds HfO₂ to HfO₂, which should shift nothing, yet its vacuum step lies 0.26 ± 0.05 V from that of the stack with no layer, for an unknown cause. So the zero of these shifts is unsure by about that much, and those from the blank were mostly more negative than the measured ones.", "threshold_shift_of_all_cells_V": {"mean": -0.617, "standard_error": 0.077, "cells": 128, "mean_from_the_stack_with_no_layer": -0.352}, "r2SCAN": {"vacuum_step_hafnia_less_silica_eV": -2.191, "slab_gap_eV": 2.989, "highest_filled_state_shares": {"O": 0.93, "Si": 0.0, "Hf": 0.0, "Gd": 0.07, "La": 0.0}, "lowest_empty_state_shares": {"O": 0.19, "Si": 0.0, "Hf": 0.71, "Gd": 0.05, "La": 0.06}, "threshold_shift_V": 0.337, "largest_force_left_eV_per_angstrom": 0.164, "dopants": {"Gd": {"effective_coordination_number": 5.56, "oxygen_bond_angstrom": 2.261, "share_of_its_oxygens_on_Si": 0.42, "share_of_its_oxygens_on_Hf": 0.58}, "La": {"effective_coordination_number": 5.83, "oxygen_bond_angstrom": 2.427, "share_of_its_oxygens_on_Si": 0.55, "share_of_its_oxygens_on_Hf": 0.59}}, "Si_O_Si_bridges": 39, "oxygens_on_one_Si": 18, "O_O_bonds": 0}, "structure_from_the_learned_potentials": {"cell_angstrom": [10.5, 10.5, 29.0], "elements": "O O O O O O O O O O Si O O Si O Si O Si Si Si O O Si O Si Si O O O O O O O O O Si Si Si Si O O O O Si Si Si Si O O O O O O Si O Si Si Si O Si Si O O O Si O O O O O O O Hf O O Hf O O O Hf Hf O Hf O Hf Hf Hf Hf O Hf O O Hf O O O Hf Hf Hf O O O O O O O O O O O O Hf Hf O Hf Hf O O O Hf O O Hf O O O O O Hf O O O O O O Hf O O Hf O O O O Hf Gd Gd O O O O O La O O O La Gd La Gd O O O La O", "tags": "00000010100110011001011100111000000101111111001101010010101110101011111111121122221111221121212211222221111222121122121111112121212212212211222211111111111111111111", "positions_angstrom": [[5.554, 1.892, 6.02], [6.562, 4.452, 5.512], [10.26, 9.547, 7.458], [0.335, 1.472, 8.576], [4.855, 10.169, 7.385], [3.696, 0.195, 5.044], [9.097, 5.682, 12.079], [0.95, 10.071, 5.131], [3.133, 8.116, 10.38], [6.982, 8.707, 7.486], [5.445, 3.518, 6.315], [3.379, 7.579, 13.839], [2.201, 5.498, 15.814], [2.313, 3.588, 5.948], [0.058, 5.784, 7.723], [3.242, 7.273, 8.988], [3.183, 1.89, 12.175], [0.138, 5.9, 6.109], [1.889, 1.726, 8.18], [8.744, 2.271, 14.149], [4.656, 7.613, 8.29], [1.882, 7.698, 8.139], [10.276, 8.336, 13.748], [7.568, 3.506, 9.592], [2.177, 0.62, 5.504], [10.296, 10.442, 8.786], [7.061, 1.378, 10.846], [3.786, 0.018, 10.429], [6.476, 3.686, 12.075], [8.821, 9.131, 5.427], [3.919, 3.954, 5.857], [5.776, 3.847, 7.904], [0.394, 7.495, 5.759], [2.238, 0.575, 7.113], [6.264, 9.827, 5.244], [7.587, 7.44, 14.908], [7.304, 8.705, 5.872], [3.698, 1.68, 10.683], [1.092, 6.385, 8.797], [0.02, 7.974, 12.18], [9.191, 0.127, 10.0], [6.331, 5.688, 9.849], [0.583, 7.273, 14.757], [2.909, 4.189, 16.435], [7.601, 5.665, 5.955], [6.919, 4.729, 8.708], [8.345, 0.621, 11.349], [6.483, 6.432, 14.268], [7.612, 5.646, 7.577], [0.07, 9.843, 14.115], [9.173, 5.46, 5.508], [2.123, 9.724, 12.133], [2.057, 3.175, 7.496], [10.387, 9.056, 5.915], [1.115, 9.828, 9.641], [5.102, 0.3, 5.901], [7.042, 8.623, 10.955], [5.566, 8.991, 8.25], [2.599, 5.76, 9.221], [2.399, 9.574, 10.568], [6.5, 2.873, 10.704], [7.103, 7.134, 5.418], [5.98, 7.86, 11.894], [1.957, 2.213, 5.082], [9.661, 6.938, 11.272], [1.336, 4.87, 5.598], [6.184, 9.283, 9.732], [8.301, 7.641, 10.596], [4.982, 2.525, 10.221], [0.187, 6.589, 10.083], [2.565, 1.977, 9.587], [7.709, 9.757, 11.936], [6.68, 0.093, 19.816], [1.399, 1.648, 20.253], [6.744, 9.342, 18.047], [1.358, 7.148, 22.423], [8.316, 9.55, 20.124], [10.128, 1.503, 18.328], [8.358, 5.783, 23.899], [10.108, 4.483, 23.528], [4.86, 1.899, 22.426], [4.86, 5.78, 23.896], [10.132, 5.428, 19.824], [7.008, 3.872, 17.727], [3.268, 10.41, 16.41], [2.496, 7.478, 15.491], [6.606, 9.732, 23.525], [6.611, 4.487, 23.526], [4.893, 4.366, 19.79], [6.892, 0.095, 16.369], [6.606, 8.259, 22.134], [1.328, 4.283, 19.921], [1.357, 1.897, 22.428], [1.329, 6.832, 20.302], [1.357, 8.588, 23.949], [8.356, 0.53, 23.903], [6.6, 5.43, 19.85], [1.182, 8.069, 18.548], [10.106, 9.734, 23.526], [3.109, 3.009, 22.142], [10.108, 3.009, 22.14], [8.355, 8.589, 23.946], [4.861, 3.34, 23.953], [8.02, 3.712, 14.572], [10.304, 6.61, 18.183], [8.376, 4.266, 19.982], [4.879, 1.575, 20.257], [4.854, 0.53, 23.898], [10.108, 8.259, 22.136], [3.108, 8.26, 22.136], [5.099, 0.848, 16.372], [8.357, 7.147, 22.421], [1.268, 2.786, 18.464], [8.384, 6.769, 20.228], [4.857, 7.148, 22.422], [3.109, 4.483, 23.528], [10.098, 3.998, 17.948], [1.359, 5.779, 23.897], [10.276, 2.72, 14.48], [8.498, 2.794, 18.614], [2.99, 0.145, 14.572], [2.852, 1.208, 18.092], [3.121, 5.531, 19.804], [6.51, 6.486, 18.171], [8.359, 3.34, 23.953], [4.469, 4.052, 16.04], [10.105, 5.731, 21.941], [1.514, 9.575, 19.876], [8.358, 1.897, 22.428], [4.699, 9.653, 19.587], [1.357, 3.337, 23.956], [3.1, 0.482, 21.942], [8.013, 1.194, 15.145], [3.108, 5.732, 21.942], [10.104, 0.481, 21.943], [3.12, 0.332, 19.943], [4.858, 8.588, 23.949], [6.605, 0.482, 21.942], [10.06, 0.102, 19.819], [4.832, 6.83, 20.29], [1.355, 0.529, 23.9], [6.61, 5.732, 21.939], [6.611, 3.01, 22.139], [3.106, 9.735, 23.527], [6.914, 5.755, 11.924], [6.57, 4.81, 15.735], [1.804, 3.008, 16.314], [1.787, 8.984, 16.813], [6.974, 8.82, 15.481], [10.036, 9.243, 18.306], [2.956, 4.178, 18.101], [4.333, 9.281, 12.9], [7.088, 1.294, 18.14], [8.36, 1.595, 20.293], [4.194, 8.635, 16.303], [1.286, 1.114, 13.314], [8.37, 7.838, 18.293], [5.0, 2.685, 18.149], [4.936, 7.941, 18.28], [2.946, 6.899, 18.252], [8.972, 1.524, 12.614], [8.272, 6.468, 16.076], [10.227, 4.888, 15.5], [8.716, 7.867, 13.877]]}, "structure_after_r2SCAN": {"cell_angstrom": [10.5, 10.5, 29.0], "elements": "O O O O O O O O O O Si O O Si O Si O Si Si Si O O Si O Si Si O O O O O O O O O Si Si Si Si O O O O Si Si Si Si O O O O O O Si O Si Si Si O Si Si O O O Si O O O O O O O Hf O O Hf O O O Hf Hf O Hf O Hf Hf Hf Hf O Hf O O Hf O O O Hf Hf Hf O O O O O O O O O O O O Hf Hf O Hf Hf O O O Hf O O Hf O O O O O Hf O O O O O O Hf O O Hf O O O O Hf Gd Gd O O O O O La O O O La Gd La Gd O O O La O", "tags": "00000010100110011001011100111000000101111111001101010010101110101011111111121122221111221121212211222221111222121122121111112121212212212211222211111111111111111111", "positions_angstrom": [[5.554, 1.892, 6.02], [6.562, 4.452, 5.512], [10.26, 9.547, 7.458], [0.335, 1.472, 8.576], [4.855, 10.169, 7.385], [3.696, 0.195, 5.044], [9.232, 5.47, 12.071], [0.95, 10.071, 5.131], [3.124, 8.019, 10.384], [6.982, 8.707, 7.486], [5.445, 3.518, 6.315], [3.434, 7.072, 13.682], [2.409, 4.904, 15.705], [2.313, 3.588, 5.948], [0.058, 5.784, 7.723], [3.265, 7.206, 8.962], [3.218, 1.735, 12.171], [0.138, 5.9, 6.109], [1.889, 1.726, 8.18], [8.893, 1.917, 14.18], [4.656, 7.613, 8.29], [1.889, 7.652, 8.158], [10.492, 8.007, 13.801], [7.54, 3.5, 9.631], [2.177, 0.62, 5.504], [10.296, 10.442, 8.786], [7.164, 1.285, 10.842], [3.765, -0.09, 10.333], [6.427, 3.494, 12.091], [8.821, 9.131, 5.427], [3.919, 3.954, 5.857], [5.776, 3.847, 7.904], [0.394, 7.495, 5.759], [2.238, 0.575, 7.113], [6.264, 9.827, 5.244], [7.803, 7.026, 14.864], [7.304, 8.705, 5.872], [3.701, 1.561, 10.66], [1.145, 6.294, 8.778], [0.198, 7.739, 12.214], [9.201, 0.021, 9.983], [6.332, 5.702, 9.834], [0.766, 6.83, 14.732], [3.118, 3.584, 16.322], [7.601, 5.665, 5.955], [6.919, 4.729, 8.708], [8.395, 0.459, 11.35], [6.691, 6.028, 14.247], [7.612, 5.646, 7.577], [0.346, 9.47, 14.285], [9.173, 5.46, 5.508], [2.122, 9.603, 12.086], [2.057, 3.175, 7.496], [10.387, 9.056, 5.915], [1.11, 9.786, 9.608], [5.102, 0.3, 5.901], [7.139, 8.439, 10.932], [5.566, 8.991, 8.25], [2.673, 5.673, 9.128], [2.378, 9.5, 10.515], [6.505, 2.732, 10.693], [7.103, 7.134, 5.418], [6.125, 7.644, 11.906], [1.957, 2.213, 5.082], [9.79, 6.75, 11.294], [1.336, 4.87, 5.598], [6.216, 9.139, 9.766], [8.443, 7.493, 10.625], [5.021, 2.334, 10.176], [0.309, 6.4, 10.112], [2.573, 1.941, 9.588], [7.753, 9.597, 11.922], [6.922, -0.511, 19.719], [1.648, 1.018, 20.138], [6.978, 8.802, 17.995], [1.605, 6.492, 22.293], [8.568, 8.947, 20.014], [10.36, 0.898, 18.246], [8.605, 5.126, 23.769], [10.355, 3.827, 23.398], [5.108, 1.243, 22.296], [5.108, 5.123, 23.766], [10.392, 4.797, 19.702], [7.214, 3.345, 17.81], [3.516, 9.796, 16.319], [2.706, 6.888, 15.381], [6.853, 9.076, 23.395], [6.858, 3.83, 23.396], [5.112, 3.744, 19.686], [7.152, -0.399, 16.334], [6.854, 7.603, 22.004], [1.576, 3.648, 19.815], [1.604, 1.241, 22.298], [1.552, 6.197, 20.193], [1.604, 7.932, 23.818], [8.603, -0.126, 23.773], [6.848, 4.769, 19.686], [1.441, 7.448, 18.461], [10.353, 9.077, 23.396], [3.356, 2.353, 22.012], [10.356, 2.353, 22.01], [8.602, 7.933, 23.816], [5.109, 2.683, 23.823], [8.164, 3.335, 14.604], [10.576, 5.985, 18.046], [8.653, 3.636, 19.943], [5.114, 0.949, 20.148], [5.102, -0.126, 23.768], [10.355, 7.603, 22.006], [3.355, 7.604, 22.006], [5.33, 0.221, 16.345], [8.605, 6.491, 22.291], [1.504, 2.156, 18.354], [8.614, 6.128, 20.092], [5.104, 6.492, 22.292], [3.356, 3.827, 23.398], [10.335, 3.39, 17.896], [1.606, 5.122, 23.767], [10.417, 2.377, 14.533], [8.737, 2.205, 18.561], [3.261, -0.335, 14.512], [3.092, 0.577, 17.993], [3.37, 4.894, 19.689], [6.722, 5.852, 18.002], [8.606, 2.684, 23.823], [4.687, 3.49, 15.957], [10.352, 5.074, 21.811], [1.776, 8.941, 19.788], [8.605, 1.24, 22.298], [4.938, 9.034, 19.524], [1.605, 2.681, 23.826], [3.348, -0.175, 21.812], [8.212, 0.802, 15.171], [3.355, 5.076, 21.812], [10.351, -0.175, 21.813], [3.361, -0.3, 19.832], [5.105, 7.931, 23.819], [6.852, -0.175, 21.812], [10.313, -0.515, 19.712], [5.095, 6.186, 20.169], [1.602, -0.127, 23.77], [6.857, 5.075, 21.808], [6.858, 2.354, 22.009], [3.354, 9.078, 23.396], [7.038, 5.522, 11.898], [6.719, 4.412, 15.767], [2.087, 2.337, 16.2], [2.053, 8.383, 16.761], [7.146, 8.34, 15.51], [10.318, 8.638, 18.224], [3.157, 3.57, 17.991], [4.303, 8.831, 12.701], [7.311, 0.746, 18.085], [8.613, 0.967, 20.196], [4.392, 8.0, 16.139], [1.522, 0.849, 13.488], [8.616, 7.263, 18.182], [5.205, 2.071, 18.041], [5.166, 7.352, 18.151], [3.178, 6.267, 18.167], [9.084, 1.27, 12.635], [8.53, 6.051, 16.007], [10.4, 4.534, 15.487], [8.913, 7.592, 13.891]]}, "run_times": ["melt and quench of 2 cells with the learned potential PET-MAD, 64 runs (164 atoms): 2,233 to 5,214 s each on 4 vCPUs (AMD EPYC, Intel Xeon).", "r²SCAN relaxation in VASP, 128 runs (164 atoms): 1,324 to 6,794 s each on 16 vCPUs (AMD EPYC, Intel Xeon).", "HSE06 single point in VASP, 4 runs (164 atoms): 1,535 to 2,508 s each on 16 vCPUs (AMD EPYC)."]}